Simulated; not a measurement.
{"formula": "Na4BaCu3F12", "space_group": "Im-3", "property": "magnetic ground state among collinear orders", "method": {"name": "r²SCAN+U (U = 3 eV on Cu)", "program": "dft", "known_error": "It can choose the wrong order, or give one to a crystal that really has none, and on three antiferromagnets of divalent Cu in our tests, r²SCAN with a U made the strongest coupling 1.3 to 1.9 times the measured one. Its competing phases and elements may have used any of our builds. Put on one zero, their energies agreed within 0.13 meV per atom in nine of ten, but about one magnetic run in fifty ended in another state."}, "notes": ["The moments are spins alone, and a site's is that within a sphere whose radius is about 0.4 of its atom's shortest bond.", "In our tests on five chlorides and bromides, the gap in r²SCAN with a U was up to 1.5 eV too narrow. We have tested no fluoride, whose gap may be several eV too narrow."], "caution": "Some of these results are doubtful; see the notes after them.", "values": {"magnetic_order": "ferromagnetic", "kind_of_order_is_decided_in_this_method": false, "net_moment_μB_per_formula_unit": 3.0, "magnetisation_T": 0.14, "site_moments_μB": {"Cu": 0.78, "F": 0.05}, "list_of_orders": [{"order": "spins opposed in all of the Cu–Cu pairs at 4.01 Å", "energy_meV_per_magnetic_atom": 0.0}, {"order": "parallel spins", "energy_meV_per_magnetic_atom": 0}, {"order": "spins opposed in 2/3 of the Cu–Cu pairs at 4.01 Å", "energy_meV_per_magnetic_atom": 0.1}, {"order": "spins opposed in 1/3 of the Cu–Cu pairs at 4.01 Å", "energy_meV_per_magnetic_atom": 0.1}]}, "structure": {"cell": {"a": 8.019}, "sites": [["Na", "8c", 0.25, 0.25, 0.25], ["Ba", "2a", 0, 0, 0], ["Cu", "6b", 0, 0.5, 0.5], ["F", "24g", 0, 0.1581, 0.3236]], "relaxed_in": "r²SCAN+U (U = 3 eV on Cu)", "starting_structure": "a calculated one from the Alexandria database"}, "ground_state": {"method": "r²SCAN+U", "program": "dft", "energy_above_hull_meV_per_atom": 31}, "notes_on_the_results": {"notes": ["By their coarse meshes of k-points, the list's energies can be several meV off.", "The lowest orders that were compared lie within 1 meV per magnetic atom of each other, so in this method the crystal would order only below about 10 K, if at all, unless other pairs of spins couple more strongly.", "Another structure of this formula, one from the Materials Project in space group Ia-3, lies 27 meV per atom below the crystal.", "The magnetic order is undecided, since the lowest states are too close to rank with confidence. One of them has opposed spins and no net moment, and the values are for another.", "This is the lowest state found from five collinear starts. The list's distances and energies, per Cu, are from rougher runs with fewer k-points, on the structure relaxed from parallel spins. With the full k-points, and relaxed only where that promised a gain, the best other state lies within 0.1 meV per Cu of it. The list leaves out the state without moments, which lies at +1015.", "The electrons with a U may settle in several states, and this is the lowest that a search found in this cell."]}}